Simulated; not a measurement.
{"formula": "CsCaCrCl6", "space_group": "P312", "property": "band gap", "method": {"name": "HSE06, without phonons or spin–orbit coupling", "program": "dft", "known_error": "In our tests on 44 magnetic insulators of 3d metals, HSE06 missed the measured gap, mostly an edge of absorption, by 0.7 eV on average, and was usually too wide."}, "notes": ["HSE06's band edges were sought on its k-mesh, at points where the ground state's bands lie at or near their edges, and where its own levels pointed to a narrower gap. So a place that symmetry doesn't fix is usually taken from those bands, and is only rough.", "Excitations within a partly filled d shell can absorb light far below this gap.", "Coordinates of k are in the reciprocal axes of the conventional cell.", "The remaining notes are on the crystal's structure and ground state.", "r²SCAN+U+rVV10 can choose the wrong magnetic order, or give one to a crystal that really has none."], "caution": "The crystal's structure or ground state is in some doubt; see the notes after the results.", "structure": {"cell": {"a": 6.644, "c": 7.594}, "sites": [["Cs", "1a", 0, 0, 0], ["Ca", "1d", "1/3", "2/3", 0.5], ["Cr", "1f", "2/3", "1/3", 0.5], ["Cl", "6l", 0.3844, 0.0394, 0.6835]], "relaxed_in": "r²SCAN+U+rVV10 (U = 1 eV on Cr)", "starting_structure": "a calculated one from the Alexandria database"}, "values": {"band_gap_eV": 4.29, "gap_type": "direct", "valence_top_at": "near k = (0.67, −0.33, 0.07)", "conduction_bottom_at": "near k = (0.67, −0.33, 0.07)", "least_direct_gap_eV": 4.29, "sizes_of_the_largest_moments_within_atomic_spheres_μB": {"Cr": 2.78}}, "ground_state": {"method": "r²SCAN+U+rVV10", "program": "dft", "energy_above_hull_meV_per_atom": 57, "band_gap_eV": 3.05, "magnetic_order": "ferromagnetic", "kind_of_order_is_decided_in_this_method": false}, "notes_on_the_results": {"notes": ["Both edges belong to the majority spin.", "The remaining notes are on the crystal's structure and ground state.", "The magnetic order is undecided, since the lowest states are too close to rank with confidence."]}, "run_times": {"this_property": ["HSE06 single point with band energies (9 atoms, 3×3×3 k-mesh, bands at 6 k-points, spin-polarised): 44 s on 16 vCPUs (AMD EPYC)."]}}